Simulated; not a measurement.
{"material": "amorphous SiO₂/largely crystalline HfO₂ with an oxide layer of 50% Ba and 50% Th", "family": "dipole layers between amorphous silica and largely crystalline hafnia", "design": {"dopant": "Ba", "codopant": "Th", "share": 50}, "added_cations_1e14_per_cm2": {"Ba": 3.63, "Th": 3.63}, "method": "Learned potentials made this structure. NEP89 quenched the two films, and PET-MAD relaxed them, and then, with every mass set to 25 u, melted the middle of the stack at 5000 K, held it at 3200 K for 4.5 ps, cooled it to 1400 K in 9 ps and then to 100 K, and relaxed it. r²SCAN at 500 eV (PAW, Γ point, dipole correction) then relaxed it for up to 12 steps, towards 0.12 eV/Å. Atoms tagged 0 stayed where the potentials put them, and those tagged 2 moved as one body. The undoped stacks' and crystalline oxides' values were calculated beforehand in the DFT code, with the same PAW files. A threshold shift is the vacuum step of a blank, which is the same stack with a layer of HfO₂, less this stack's.", "check_against_measurements": "This method missed its check: for six elements, differences between mean shifts were 0.32 V off, where 0.25 was allowed and predicting no change gives 0.44. That supports a large change's direction, and not its size. The other quantities are unchecked. No measured shift was compared for Ba. No measured shift was compared for Th.", "limits": "There is no silicon channel, gate metal or fixed charge, and the layer was put at the interface by hand. The potentials have no explicit long-range electrostatics. PET-MAD's energies favour large dipoles more than r²SCAN's do, so it probably exaggerates differences between layers. The slab's free faces can set its gap. The melt's height is fixed by an assumed volume for each oxide, which the added thickness mostly repeats.", "note": "This is one small glass. Its step scatters from glass to glass by 0.6 to 1.2 V, depending on the layer, so only the mean of many is a prediction. A state's shares are as the DFT code divides it among the atoms, and another division would give other shares.", "zero_of_the_shifts": "The blank only adds HfO₂ to HfO₂, which should shift nothing, yet its vacuum step lies 0.26 ± 0.05 V from that of the stack with no layer, for an unknown cause. So the zero of these shifts is unsure by about that much, and those from the blank were mostly more negative than the measured ones.", "threshold_shift_of_all_cells_V": {"mean": -1.018, "standard_error": 0.074, "cells": 128, "mean_from_the_stack_with_no_layer": -0.753}, "r2SCAN": {"vacuum_step_hafnia_less_silica_eV": -0.273, "slab_gap_eV": 3.944, "highest_filled_state_shares": {"O": 0.96, "Si": 0.0, "Hf": 0.04, "Th": 0.0, "Ba": 0.0}, "lowest_empty_state_shares": {"O": 0.49, "Si": 0.02, "Hf": 0.32, "Th": 0.11, "Ba": 0.06}, "threshold_shift_V": -1.417, "largest_force_left_eV_per_angstrom": 0.431, "dopants": {"Ba": {"effective_coordination_number": 6.46, "oxygen_bond_angstrom": 2.776, "share_of_its_oxygens_on_Si": 0.37, "share_of_its_oxygens_on_Hf": 0.67}, "Th": {"effective_coordination_number": 5.48, "oxygen_bond_angstrom": 2.319, "share_of_its_oxygens_on_Si": 0.44, "share_of_its_oxygens_on_Hf": 0.44}}, "Si_O_Si_bridges": 42, "oxygens_on_one_Si": 12, "O_O_bonds": 0}, "structure_from_the_learned_potentials": {"cell_angstrom": [10.5, 10.5, 30.0], "elements": "O O O O O O O O O Si O O Si Si O Si Si Si O O O O O O O Si O O O O O Si O O O O O O O O O O Si Si Si O Si O O O Si O O O Si Si O O Si Si Si O Si O Si Si O O Si O Si Si O Hf O O O O O O O Hf Hf O O O Hf Hf O Hf O O O Hf Hf O Hf O O O Hf O O O O O O Hf O O O O Hf O O Hf O Hf Hf O O O O Hf O Hf O O O O O Hf O Hf Hf O Hf Hf O Hf O Hf O O O O O O Th O Ba Th O O O Ba O O Ba O Th Ba Th O", "tags": "10010001001010111010110111011000110111100011001000000010111011111011000022212112122111212112221111111212121121222111112212211211122222122122212211111111111111111111", "positions_angstrom": [[2.9, 2.33, 10.413], [7.977, 2.748, 7.125], [0.426, 9.484, 7.707], [3.557, 10.101, 12.769], [2.584, 2.646, 5.997], [4.185, 0.449, 6.458], [9.515, 9.741, 5.52], [1.612, 5.602, 10.168], [2.039, 4.202, 8.023], [7.746, 1.691, 8.32], [10.478, 8.417, 13.248], [6.371, 1.012, 7.863], [1.999, 1.129, 9.764], [0.568, 9.525, 6.081], [2.876, 4.421, 12.118], [5.339, 5.093, 9.937], [1.371, 4.894, 11.628], [9.56, 9.828, 8.495], [5.711, 0.4, 10.599], [1.297, 8.131, 5.583], [4.82, 3.961, 15.438], [2.665, 10.196, 10.207], [8.597, 4.931, 5.883], [8.474, 5.954, 10.494], [7.583, 2.088, 9.89], [3.701, 3.14, 11.536], [0.085, 3.268, 6.495], [7.321, 5.552, 13.069], [5.917, 6.245, 11.005], [8.351, 9.051, 7.739], [9.152, 0.88, 8.325], [5.559, 10.349, 7.116], [1.796, 1.419, 13.606], [8.035, 7.868, 12.088], [2.138, 6.81, 7.759], [0.565, 1.146, 10.478], [9.585, 9.149, 9.997], [6.944, 2.119, 12.433], [0.394, 3.65, 11.775], [9.245, 4.48, 8.467], [2.243, 1.184, 8.15], [7.773, 6.522, 7.834], [7.446, 6.339, 11.692], [3.169, 9.305, 11.415], [9.147, 3.828, 6.959], [1.614, 5.299, 5.7], [3.363, 1.017, 13.593], [8.038, 7.598, 5.498], [1.598, 0.23, 5.748], [6.657, 4.666, 9.094], [1.607, 3.85, 6.505], [4.051, 5.562, 9.017], [10.165, 6.702, 6.863], [6.602, 9.758, 5.976], [7.012, 1.22, 11.141], [1.216, 6.734, 6.424], [4.163, 2.201, 12.766], [5.37, 5.055, 17.849], [5.569, 9.417, 9.907], [2.69, 1.112, 6.58], [4.773, 5.303, 16.352], [0.906, 6.009, 12.733], [8.284, 9.046, 10.952], [4.541, 8.604, 10.871], [1.303, 7.558, 13.113], [8.066, 5.465, 9.015], [5.008, 3.792, 10.84], [8.147, 0.049, 11.606], [8.619, 6.443, 6.462], [5.19, 9.317, 8.348], [2.451, 5.576, 8.772], [8.099, 9.102, 6.127], [5.545, 4.072, 22.685], [4.075, 7.572, 24.072], [2.78, 2.325, 24.447], [9.54, 3.126, 20.025], [5.222, 9.322, 24.498], [6.667, 5.493, 20.816], [8.411, 9.52, 16.742], [8.075, 4.073, 22.495], [7.582, 4.301, 18.738], [6.662, 5.822, 22.976], [1.411, 2.325, 22.973], [1.421, 2.272, 20.793], [3.35, 6.045, 16.295], [9.157, 3.079, 13.914], [1.412, 9.324, 22.97], [7.507, 2.442, 17.535], [10.473, 2.322, 24.499], [2.449, 0.494, 20.359], [6.858, 1.659, 15.793], [2.78, 9.327, 24.445], [2.779, 5.828, 24.446], [4.075, 0.572, 24.075], [5.59, 3.996, 19.782], [6.04, 6.22, 15.771], [8.594, 4.734, 20.509], [1.641, 3.813, 18.539], [9.122, 1.352, 17.99], [6.615, 8.88, 14.517], [7.413, 5.877, 17.277], [2.825, 7.574, 22.488], [1.598, 9.239, 20.842], [5.22, 5.821, 24.498], [9.571, 0.242, 14.591], [8.03, 5.825, 24.452], [6.626, 2.472, 20.834], [10.207, 0.332, 16.448], [0.295, 4.074, 22.686], [6.71, 9.586, 20.573], [0.296, 7.574, 22.685], [10.474, 9.324, 24.498], [9.326, 7.573, 24.078], [5.697, 2.396, 18.373], [9.769, 8.975, 19.388], [2.448, 4.111, 20.376], [1.784, 7.449, 18.41], [2.357, 7.92, 16.554], [4.074, 4.071, 24.076], [8.075, 0.574, 22.493], [6.692, 0.219, 18.261], [8.031, 2.325, 24.453], [8.077, 7.572, 22.494], [0.327, 2.33, 18.806], [1.451, 5.818, 20.865], [6.662, 2.324, 22.978], [4.034, 8.892, 16.663], [0.794, 9.187, 16.269], [0.585, 2.173, 16.582], [2.825, 0.574, 22.489], [5.547, 0.574, 22.686], [9.328, 0.572, 24.076], [0.296, 0.574, 22.682], [1.41, 5.825, 22.972], [0.574, 7.566, 19.968], [5.222, 2.322, 24.502], [6.663, 9.323, 22.975], [5.739, 0.853, 19.977], [5.549, 7.572, 22.685], [9.325, 4.073, 24.079], [8.031, 9.326, 24.451], [7.928, 9.16, 18.905], [2.822, 4.074, 22.491], [10.472, 5.824, 24.5], [3.97, 2.462, 20.152], [4.119, 10.248, 19.651], [6.991, 7.53, 18.338], [1.476, 0.693, 18.636], [10.271, 1.653, 12.608], [4.118, 0.801, 14.996], [4.56, 7.627, 20.086], [8.829, 8.407, 14.77], [7.952, 4.008, 16.272], [4.045, 5.171, 20.097], [9.524, 6.265, 19.791], [3.294, 2.316, 17.034], [2.271, 8.052, 11.881], [8.92, 6.577, 16.122], [0.072, 4.504, 15.461], [7.018, 8.744, 10.011], [5.844, 10.106, 16.116], [4.763, 7.188, 13.605], [6.961, 3.452, 14.218], [2.194, 7.514, 14.461]]}, "structure_after_r2SCAN": {"cell_angstrom": [10.5, 10.5, 30.0], "elements": "O O O O O O O O O Si O O Si Si O Si Si Si O O O O O O O Si O O O O O Si O O O O O O O O O O Si Si Si O Si O O O Si O O O Si Si O O Si Si Si O Si O Si Si O O Si O Si Si O Hf O O O O O O O Hf Hf O O O Hf Hf O Hf O O O Hf Hf O Hf O O O Hf O O O O O O Hf O O O O Hf O O Hf O Hf Hf O O O O Hf O Hf O O O O O Hf O Hf Hf O Hf Hf O Hf O Hf O O O O O O Th O Ba Th O O O Ba O O Ba O Th Ba Th O", "tags": "10010001001010111010110111011000110111100011001000000010111011111011000022212112122111212112221111111212121121222111112212211211122222122122212211111111111111111111", "positions_angstrom": [[2.845, 2.618, 10.326], [7.977, 2.748, 7.125], [0.426, 9.484, 7.707], [3.608, 10.185, 12.757], [2.584, 2.646, 5.997], [4.185, 0.449, 6.458], [9.515, 9.741, 5.52], [1.568, 5.658, 10.126], [2.039, 4.202, 8.023], [7.746, 1.691, 8.32], [10.354, 8.787, 12.924], [6.371, 1.012, 7.863], [1.99, 1.33, 9.76], [0.568, 9.525, 6.081], [2.852, 4.64, 12.127], [5.352, 5.161, 9.928], [1.335, 5.084, 11.641], [9.56, 9.828, 8.495], [5.699, 0.436, 10.549], [1.297, 8.131, 5.583], [4.581, 4.334, 15.162], [2.795, 10.489, 10.217], [8.597, 4.931, 5.883], [8.479, 5.974, 10.487], [7.584, 2.112, 9.88], [3.634, 3.333, 11.528], [0.085, 3.268, 6.495], [7.208, 5.628, 12.992], [5.928, 6.393, 10.883], [8.351, 9.051, 7.739], [9.152, 0.88, 8.325], [5.559, 10.349, 7.116], [1.734, 1.456, 13.526], [7.996, 7.92, 12.074], [2.138, 6.81, 7.759], [0.557, 1.306, 10.453], [9.613, 9.16, 9.989], [6.824, 2.094, 12.401], [0.38, 3.846, 11.923], [9.245, 4.48, 8.467], [2.243, 1.184, 8.15], [7.773, 6.522, 7.834], [7.42, 6.42, 11.641], [3.184, 9.484, 11.352], [9.147, 3.828, 6.959], [1.614, 5.299, 5.7], [3.305, 1.118, 13.539], [8.038, 7.598, 5.498], [1.598, 0.23, 5.748], [6.657, 4.666, 9.094], [1.607, 3.85, 6.505], [4.051, 5.562, 9.017], [10.165, 6.702, 6.863], [6.602, 9.758, 5.976], [6.991, 1.234, 11.115], [1.216, 6.734, 6.424], [4.06, 2.332, 12.714], [5.087, 5.416, 17.586], [5.592, 9.448, 9.893], [2.69, 1.112, 6.58], [4.507, 5.661, 16.093], [0.814, 6.303, 12.611], [8.327, 9.089, 10.962], [4.52, 8.682, 10.836], [1.174, 7.892, 12.891], [8.066, 5.465, 9.015], [5.017, 3.944, 10.939], [8.154, 0.096, 11.59], [8.619, 6.443, 6.462], [5.19, 9.317, 8.348], [2.451, 5.576, 8.772], [8.099, 9.102, 6.127], [5.273, 4.672, 22.359], [3.803, 8.173, 23.746], [2.508, 2.926, 24.121], [9.494, 4.088, 19.62], [4.95, 9.922, 24.172], [6.376, 6.112, 20.503], [8.322, 9.99, 16.705], [7.803, 4.674, 22.169], [7.323, 4.856, 18.512], [6.39, 6.422, 22.65], [1.139, 2.926, 22.646], [1.151, 2.832, 20.439], [3.056, 6.353, 16.069], [8.919, 3.252, 13.768], [1.14, 9.924, 22.644], [7.283, 2.911, 17.38], [10.201, 2.922, 24.173], [2.204, 1.087, 20.027], [6.661, 1.972, 15.715], [2.509, 9.927, 24.119], [2.507, 6.429, 24.12], [3.803, 1.172, 23.749], [5.296, 4.539, 19.528], [5.734, 6.636, 15.549], [8.332, 5.505, 20.202], [1.523, 4.375, 18.172], [8.955, 1.955, 17.852], [6.63, 9.229, 14.48], [7.147, 6.35, 16.995], [2.553, 8.174, 22.162], [1.39, 9.833, 20.528], [4.948, 6.422, 24.172], [9.57, 0.602, 14.619], [7.758, 6.425, 24.125], [6.401, 3.037, 20.554], [10.139, 0.705, 16.595], [0.023, 4.675, 22.36], [6.432, 10.01, 20.401], [0.024, 8.175, 22.359], [10.202, 9.924, 24.172], [9.054, 8.174, 23.752], [5.467, 2.816, 18.189], [9.68, 9.722, 19.032], [2.199, 4.735, 20.042], [1.632, 7.943, 18.248], [2.19, 8.24, 16.348], [3.802, 4.672, 23.75], [7.803, 1.174, 22.167], [6.657, 0.677, 18.203], [7.76, 2.926, 24.126], [7.805, 8.173, 22.167], [0.147, 2.982, 18.514], [1.052, 6.381, 20.537], [6.391, 2.924, 22.652], [3.859, 9.166, 16.567], [0.53, 9.433, 16.109], [0.376, 2.634, 16.341], [2.553, 1.175, 22.163], [5.275, 1.174, 22.36], [9.056, 1.173, 23.75], [0.024, 1.174, 22.356], [1.138, 6.426, 22.646], [0.344, 8.195, 19.697], [4.95, 2.923, 24.176], [6.391, 9.924, 22.649], [5.578, 1.348, 19.803], [5.277, 8.173, 22.358], [9.053, 4.674, 23.753], [7.759, 9.927, 24.124], [7.763, 9.519, 18.8], [2.551, 4.674, 22.165], [10.2, 6.424, 24.174], [3.693, 3.14, 19.925], [3.896, 10.921, 19.296], [6.631, 8.135, 17.874], [1.181, 1.174, 18.291], [10.177, 1.803, 12.641], [4.037, 1.005, 14.959], [4.256, 8.235, 19.744], [8.904, 8.903, 14.741], [7.643, 4.425, 16.039], [3.776, 5.802, 19.811], [9.025, 7.19, 19.441], [3.128, 2.725, 16.754], [2.174, 8.284, 11.662], [8.742, 6.972, 15.962], [-0.225, 4.871, 15.1], [7.059, 8.823, 9.997], [5.773, 10.337, 16.112], [4.742, 7.564, 13.44], [6.709, 3.579, 14.061], [2.03, 7.946, 14.253]]}, "run_times": ["melt and quench of 2 cells with the learned potential PET-MAD, 64 runs (164 atoms): 2,105 to 6,146 s each on 4 vCPUs (AMD EPYC, Intel Xeon).", "r²SCAN relaxation, 128 runs (164 atoms): 163 to 2,644 s each on 16 vCPUs (AMD EPYC, Intel Xeon).", "HSE06 single point, 4 runs (164 atoms): 470 to 730 s each on 16 vCPUs (AMD EPYC, Intel Xeon)."]}